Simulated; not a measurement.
{"formula": "Zr4CoSi", "space_group": "I422", "property": "plasma frequency and Fermi velocity", "method": {"name": "r²SCAN", "program": "The DFT code and BoltzTraP2 26.3.1", "known_error": "In our tests on 28 metals, its plasma frequencies missed the measured ones by 13% in the median and were mostly too high, most of all in the magnets Fe and FeSn, at 1.7 and 2.6 times the measured."}, "notes": ["BoltzTraP2 interpolated the bands from 834 irreducible k-points. The sums over the Fermi surface are at 300 K, without spin–orbit coupling. The plasma frequency is Drude's, unscreened. All electrons are taken to have one mean free path λ, which isn't calculated. Correlations that make electrons heavier are left out.", "These are the figures of the magnetic order that is given, and can change much with that order.", "The remaining notes are on the crystal's structure and ground state.", "r²SCAN puts the magnetic metals Cr, Fe and Co too low in energy beside many of their compounds, so one that has been made can seem unstable, most of all where that element is among its competing phases.", "r²SCAN can give a metal moments that are too large, or that the real one lacks, and can choose the wrong order."], "values": {"plasma_frequency_eV": 1.59, "rms_fermi_velocity_1e5_m_per_s": 1.71, "resistivity_times_mean_free_path_1e-16_ohm_m2": 38.5, "lowest_plasma_frequency_eV": 1.35, "highest_plasma_frequency_eV": 1.98, "resistivity_times_mean_free_path_along_best_axis_1e-16_ohm_m2": 27.1, "resistivity_times_mean_free_path_along_worst_axis_1e-16_ohm_m2": 48.7}, "structure": {"cell": {"a": 6.491, "c": 5.424}, "sites": [["Zr", "8j", 0.1626, 0.6626, 0.25], ["Co", "2a", 0, 0, 0], ["Si", "2b", 0, 0, 0.5]], "relaxed_in": "r²SCAN", "starting_structure": "a calculated one from the Alexandria database"}, "ground_state": {"method": "r²SCAN", "program": "dft", "energy_above_hull_meV_per_atom": 57, "magnetic_order": "antiferromagnetic"}, "notes_on_the_results": {"notes": ["The plasma frequency is 1.35 eV in the ab plane and 1.98 along c, with a root mean square of 1.59. On their own k-mesh, these sums have 0.63 states per eV and atom at the Fermi level.", "The resistivity times λ is 48.7 × 10⁻¹⁶ Ω m² in the ab plane and 27.1 along c, with a harmonic mean of 38.5."]}, "run_times": {"this_property": ["r²SCAN single point with band energies, 11 runs (24 atoms, 192 k-points, spin-polarised): from 39 s (bands at 27 k-points) to 16 min (bands at 320 k-points) on 16 vCPUs, summing to 71 min.", "BoltzTraP2, band interpolation and Boltzmann transport, 5 runs (24 atoms): from 7 s (28 bands, 27 irreducible k-points) to 19 s (30 bands, 834 irreducible k-points) on 4 vCPUs (AMD EPYC), summing to 50 s.", "Together these used 19 vCPU-hours."]}}